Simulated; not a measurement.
{"formula": "Co3Ni3Si2", "space_group": "R3m", "property": "magnetic ground state among collinear orders", "method": {"name": "r²SCAN", "program": "dft", "known_error": "On metals of V to Ni other than oxides and halides in our tests, it told rightly whether a magnet has a net moment or is an antiferromagnet in 82 of 96, made strong magnets' net moments 14% too large on average, and gave moments to 13 of 22 that have no magnetic order. Its competing phases and elements may have used any of our builds. Put on one zero, their energies agreed within 0.13 meV per atom in nine of ten, but about one magnetic run in fifty ended in another state."}, "notes": ["The moments are spins alone, and a site's is that within a sphere whose radius is about 0.4 of its atom's shortest bond.", "A label such as Co1 counts that element's sites, in the structure's order.", "Moments that are too large can reverse the polarisation's sign, as they do in iron.", "r²SCAN puts the magnetic metals Cr, Fe and Co too low in energy beside many of their compounds, so one that has been made can seem unstable, most of all where that element is among its competing phases.", "In our tests r²SCAN made most magnetic metals' net moments too large, a few by over half. A weak moment can be several times too large, and even a large one may not be real."], "caution": "Some of these results are doubtful; see the notes after them.", "structure": {"cell": {"a": 3.921, "c": 19.174}, "sites": [["Co", "3a", 0, 0, 0], ["Co", "3a", 0, 0, 0.2478], ["Co", "3a", 0, 0, 0.4976], ["Ni", "3a", 0, 0, 0.3728], ["Ni", "3a", 0, 0, 0.7489], ["Ni", "3a", 0, 0, 0.8742], ["Si", "3a", 0, 0, 0.1235], ["Si", "3a", 0, 0, 0.6237]], "relaxed_in": "r²SCAN", "starting_structure": "a guess, made by putting other elements into another crystal's structure, and relaxing or resizing it with learned potentials"}, "values": {"magnetic_order": "ferromagnetic", "kind_of_order_is_decided_in_this_method": true, "net_moment_μB_per_formula_unit": 5.46, "magnetisation_T": 0.75, "site_moments_μB": {"Co1": 1.44, "Co2": 1.41, "Co3": 1.48, "Ni1": 0.54, "Ni2": 0.32, "Ni3": 0.7, "Si1": -0.03, "Si2": -0.04}, "spin_polarisation_at_fermi_level_percent": -59, "list_of_orders": [{"order": "parallel spins", "energy_meV_per_magnetic_atom": 0}, {"order": "spins opposed in none of the Co1–Ni1 pairs at 2.39 Å, all of the Co3–Ni1 pairs at 2.39 Å and none of the Co2–Ni1 pairs at 2.40 Å", "energy_meV_per_magnetic_atom": 7.7}, {"order": "spins opposed in none of the Co1–Ni1 pairs at 2.39 Å, none of the Co3–Ni1 pairs at 2.39 Å and all of the Co2–Ni1 pairs at 2.40 Å", "energy_meV_per_magnetic_atom": 40}]}, "ground_state": {"method": "r²SCAN", "program": "dft", "energy_above_hull_meV_per_atom": 97}, "notes_on_the_results": {"notes": ["By their coarse meshes of k-points, the list's energies can be several meV off.", "The polarisation is averaged over about 0.1 eV, and is negative since it favours the minority spin.", "This is the lowest state found from 39 collinear starts. The list's distances and energies, per magnetic atom, are from rougher runs with fewer k-points, on the structure relaxed from parallel spins. With the two compared states relaxed and with the full k-points, the best other state lies 5.5 meV per magnetic atom higher. The list leaves out further states, from +49 up. The atoms that count as magnetic here are all of the Co and 2/3 of the Ni."]}}